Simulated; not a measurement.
{"formula": "K2PaCl4F2", "space_group": "C2/m", "property": "orbital make-up of the electronic states", "method": {"name": "r²SCAN+rVV10, with Löwdin's projections of the states", "program": "our DFT code", "known_error": "In our tests on 61 crystals, our DFT code and VASP agreed within 0.05 eV on a centre and 1 point on a share nine times in ten, but another choice of orbitals often changes a share by 10 to 60% of itself, and typically moves a centre by 0.1 eV, or by 0.3 for an early metal's d and 0.7 for a metal's p."}, "notes": ["Our DFT code projects the states on free atoms' orbitals, made orthogonal by Löwdin's method, and our own script averages over energy, so counts and shares are approximate.", "A shell's centre is the mean energy of the middle 80% of its filled states, over all its element's atoms, and its marks are the means around their 10% and 90% points. Its count includes its share of the bonds, so a formally empty shell has one too.", "What a shell has below the lowest energy that is counted, as in the 2s bands of N, O and F, is left out, so its count can be short.", "Energies are from the valence-band top, and states are counted down to −12 eV, or −17 for K 3p. A shell may have gaps between its marks, so its centre is a mean and needn't be a level. Weight in a distant band can pull a mark far out, and the centre too.", "In reality the 5f states of Pa are much changed by spin–orbit coupling and by correlation, which are left out, so their figures are only a rough guide.", "The shares of the highest filled and the lowest empty state are means over any states that are degenerate with them. Those within 0.3 eV can differ, since a flatter band nearby can outweigh that state.", "The rest of the states lies in shells that aren't named, such as most elements' outer s, or in no orbital, as between the atoms. Most metals' empty p shells aren't projected on, so their neighbours' counts and shares take in part of that weight.", "The d shell of Pa is wide enough to take in part of the neighbours' states, so its weight in the filled states can be too high.", "The remaining notes are on the crystal's structure and ground state.", "Few compounds of Pa have been made, so a missing competing phase is likelier than usual.", "A partly filled 5f shell has several states in r²SCAN, and a calculation can end in one that is up to 0.1 eV per atom above the lowest, with another gap and another ranking of the magnetic orders.", "r²SCAN puts the filled 5f levels of protactinium too high and the empty ones too low, so the real gap may be much wider than r²SCAN's, as it was by 1.5 to 2 eV in our tests of three dioxides.", "With spin–orbit coupling a gap in r²SCAN+rVV10 is usually too narrow, so it needn't be nearer the real one than the gap without.", "r²SCAN+rVV10 can choose the wrong magnetic order, or give one to a crystal that really has none."], "caution": "The crystal's structure or ground state is in some doubt; see the notes after the results.", "structure": {"cell": {"a": 11.266, "b": 7.495, "c": 5.392, "beta": 99.83}, "sites": [["K", "4i", 0.3339, 0, 0.6827], ["Pa", "2a", 0, 0, 0], ["Cl", "8j", 0.1097, 0.2634, 0.7868], ["F", "4i", 0.146, 0, 0.3034]], "relaxed_in": "r²SCAN+rVV10", "starting_structure": "a calculated one from the Alexandria database"}, "values": {"filled_shells": {"K 3p": {"electrons_per_atom": 6.0, "centre_eV": -14.52, "lower_mark_eV": -14.6, "upper_mark_eV": -14.5}, "Pa 6d": {"electrons_per_atom": 1.4, "centre_eV": -5.76, "lower_mark_eV": -6.9, "upper_mark_eV": -4.3}, "Pa 5f": {"electrons_per_atom": 1.8, "centre_eV": -2.08, "lower_mark_eV": -6.0, "upper_mark_eV": 0.0}, "Cl 3p": {"electrons_per_atom": 5.5, "centre_eV": -4.38, "lower_mark_eV": -5.4, "upper_mark_eV": -3.6}, "F 2p": {"electrons_per_atom": 5.4, "centre_eV": -6.38, "lower_mark_eV": -7.3, "upper_mark_eV": -5.3}}, "shares_within_0.3_eV_of_the_valence_band_top_percent": {"Pa 5f": 100}, "shares_within_0.3_eV_of_the_conduction_band_bottom_percent": {"Pa 5f": 89, "Cl 3p": 7, "the rest": 3}, "shares_of_the_highest_filled_state_percent": {"Pa 5f": 100}, "shares_of_the_lowest_empty_state_percent": {"Pa 5f": 91, "Cl 3p": 5, "F 2p": 1, "the rest": 3}, "other_spins_edge_below_the_valence_band_top_eV": 3.31, "other_spins_edge_above_the_conduction_band_bottom_eV": 0.4, "top_and_bottom_have_opposite_spins": false}, "ground_state": {"method": "r²SCAN+rVV10", "program": "our DFT code", "energy_above_hull_meV_per_atom": 31, "magnetic_order": "ferromagnetic", "kind_of_order_is_decided_in_this_method": false}, "notes_on_the_results": {"notes": ["The highest energy at which K 3p holds most of the states is −14.40 eV, and the next band begins 6.95 eV above that.", "The remaining notes are on the crystal's structure and ground state.", "The ground state's moments on protactinium are the spins alone, without the orbital moments that spin–orbit coupling brings. The real moments on protactinium, and their order, may be quite different, or they may vanish.", "The magnetic order is undecided, since the lowest states are too close to rank with confidence.", "The gap depends on the order: in r²SCAN+rVV10 and on the same k-points, another state, with opposed spins and no net moment, has a gap that is 0.06 eV wider."]}, "run_times": {"this_property": ["Our DFT code, r²SCAN+rVV10 single point with density of states (9 atoms, 80 k-points, 891-point k-mesh for the density of states, spin-polarised): 55 s on 16 vCPUs (Intel Xeon)."]}}